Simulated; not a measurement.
{"formula": "Tl6MoO12", "space_group": "R-3", "property": "spin–orbit splittings at the band edges", "method": {"name": "r²SCAN with spin–orbit coupling", "program": "dft", "known_error": "In our tests on 11 semiconductors with no atom heavier than tellurium, r²SCAN's split-off energies were typically 5% under the measured ones (in Carrier and Wei, arXiv:cond-mat/0403409), while its gaps are usually too narrow, and its spin splittings have had only one test against measurement (Sakano et al., arXiv:1205.3005)."}, "notes": ["The bands, and so the gap, were made self-consistent with spin–orbit coupling, with no atom moved.", "The crystal has an inversion, which with time reversal keeps every level twofold, so no band's spins are split.", "Coordinates of k are in the reciprocal axes of the conventional cell."], "structure": {"cell": {"a": 9.762, "c": 9.397}, "sites": [["Tl", "18f", 0.0421, 0.2561, 0.652], ["Mo", "3a", 0, 0, 0], ["O", "18f", 0.0201, 0.2225, 0.397], ["O", "18f", 0.0251, 0.175, 0.8862]], "relaxed_in": "r²SCAN", "starting_structure": "a calculated one from the Alexandria database"}, "values": {"r²SCAN_gap_without_the_coupling_eV": 0.65, "r²SCAN_gap_with_the_coupling_eV": 0.64, "valence_top_at": "near k = (0.17, −0.01, 0.19)", "conduction_bottom_at": "Γ", "valence_spin_splitting_meV": 0, "valence_spin_splitting_coefficient_α_eV_Å": 0, "conduction_spin_splitting_meV": 0, "conduction_spin_splitting_coefficient_α_eV_Å": 0}, "ground_state": {"method": "r²SCAN", "program": "dft", "energy_above_hull_meV_per_atom": 11, "magnetic_order": "none"}, "notes_on_the_results": {"notes": ["Without the coupling, neither edge is a threefold level that lies clear of the other bands, so no split-off energy is given.", "The remaining notes are on the crystal's structure and ground state.", "At its size, the gap in r²SCAN is typically 20 to 40% too narrow, by our tests, and can be under half the real one."]}, "run_times": {"this_property": ["r²SCAN+SOC single point with band energies (19 atoms, 81 k-points, with a search for the band edges over many further k-points): 17 s on 16 vCPUs (Intel Xeon)."]}}